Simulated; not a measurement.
{"formula": "Cu2GaAlO4", "space_group": "P-3m1", "property": "point defect", "of": {"defect": "Si on Al's site"}, "method": {"name": "r²SCAN supercell at one k-point, searched from several starting structures in PBEsol, relaxed in VASP, given its energies by single points in our DFT code, corrected for its size, and set against HSE06's band edges", "program": "VASP 6.6.1 for the supercells' structures, with our DFT code for their energies, our DFT code for the band edges and the permittivity, and pydefect 0.10.1 for the correction", "known_error": "Twenty donors' levels were 0.15 eV from measured ones on average, but the seven deeper than 0.1 eV were 0.4 off and the worst 1.4; formation energies were 0.5 eV off for Schottky and Frenkel pairs, nearly all in halides, and a like calculation of neutral oxygen vacancies was 0.8 eV off. All those tests but the oxygen vacancies' had VASP's energies for the supercells, and not our DFT code's. The cells weren't relaxed again in our DFT code, which would usually change the energies only slightly."}, "notes": ["Charges from +1 to −1 were calculated, in a supercell of 96 atoms whose images lie 10.1 Å apart. There, at one mean-value k-point, away from Γ, VASP relaxed eleven defect structures with PBEsol, and then, with r²SCAN, the best at each charge that the defect held. A relaxation stops, often at its first step in the second functional, once it is predicted to gain under 4 meV more in the first or 8 meV in the second, and that gain is counted. One that runs out of steps may have up to 50 meV left. The size correction (after Kumagai and Oba) uses a static permittivity of 6.8 to 10.7 by axis.", "O₂ is taken as no richer than at 1000 K and 1 bar, and all else is at 0 K.", "The remaining notes are on the crystal's structure and ground state.", "r²SCAN binds monovalent Cu in oxides too weakly against divalent Cu and the metal, by about 0.1 eV for each Cu atom in our test against measurement. So it makes Cu₂O unstable against CuO and Cu, though the real one is stable.", "r²SCAN puts Cu's and Ag's filled d levels too high, so such a compound's gap is typically 0.8 to 1.5 eV too narrow, and can close."], "caution": "Some of these results are doubtful; see the notes after them.", "values": {"host_band_gap_eV": 2.89, "stable_charges": [1, 0], "transition_levels": [{"charges": "+1/0", "above_valence_band_eV": 2.8, "below_conduction_band_eV": 0.09, "kind": "shallow donor"}], "formation_energy_with_fermi_level_at_valence_band_top_eV": {"+1": 0.47, "0": 3.26}, "formation_energy_with_fermi_level_in_mid_gap_eV": 1.91, "growth_for_these_energies": {"favours_the_defect": "most", "chemical_potentials_from_elements_at_0_K_eV": {"Si": -5.98, "Al": -6.07}, "in_equilibrium_with": ["the phases into which the crystal would decompose, in its place", "elemental Cu", "solid CuAlO₂ from the Materials Project", "solid SiO₂ from the Materials Project"]}}, "structure": {"cell": {"a": 2.905, "c": 11.375}, "sites": [["Cu", "2d", "1/3", "2/3", 0.2534], ["Ga", "1a", 0, 0, 0], ["Al", "1b", 0, 0, 0.5], ["O", "2d", "1/3", "2/3", 0.0905], ["O", "2d", "1/3", "2/3", 0.4167]], "relaxed_in": "r²SCAN", "starting_structure": "a calculated one from the Open Quantum Materials Database"}, "ground_state": {"method": "r²SCAN", "program": "our DFT code", "energy_above_hull_meV_per_atom": 10, "magnetic_order": "none"}, "notes_on_the_results": {"notes": ["Aligned by the mean electrostatic potential, HSE06's valence-band top lies 0.84 eV below r²SCAN's, and its conduction-band bottom 0.31 eV above r²SCAN's, whose gap is 1.74 eV with the supercell's settings. Unless it is said below, a deep level stays put while those edges move, so its depth changes by that edge's shift.", "The formation energies and levels are from single points in our DFT code with r²SCAN, at the same k-point, on the structures that VASP relaxed: the perfect cell's and the defect's at charges of +1, 0 and −1. The elements' energies are our DFT code's too, as the chemical potentials are. The structures, the spins, the orbitals that decide which states count and the band masses are VASP's. So are r²SCAN's own gap and band edges above.", "The level (+1/0) is shallow: no deeper state of its electron was found by a search that began in PBEsol, and a hydrogen-like model with a calculated band mass of 0.57 free-electron masses binds it by roughly 0.091 eV.", "At a charge of +1, it has 6 O at 1.83 Å, where Al had 6 O at 1.93 Å.", "These energies put the crystal 10 meV per atom above its competing phases of other formulas, which is within the functional's error, so it is taken as level with them, which narrows the chemical potentials' range or fixes them.", "At a charge of −1 the extra electrons spread widely from each of the search's usual starting structures that settled in PBEsol, whose conduction band lies too low. So four distorted starting structures were relaxed again at a k-point where that band lies 0.70 eV higher. The lowest structure that kept those electrons localised was relaxed in r²SCAN at the usual k-point, and kept them there too.", "With the Fermi level at the valence-band top, the formation energy is 7.09 eV at a charge of −1. By these runs that charge is never stable, and in a larger cell the defect may not keep it.", "Only the nearest neighbours are listed, so longer bonds may be left out. HSE06 often makes so wide a gap too narrow, by a few tenths of an eV or, in the widest, by over 2 eV, so levels may lie further from one edge or both than is given, and one just inside the true gap may be missed. The edges' error also passes into the formation energies of charged states, and of those with a shallow or localised carrier."]}, "run_times": {"this_property": ["Our DFT code, r²SCAN single point (8 atoms, 128 k-points): 5 s on 4 vCPUs (AMD EPYC).", "Our DFT code, HSE06 single point with band energies (8 atoms, 128 k-points, bands at 3 k-points): 24 s on 16 vCPUs (AMD EPYC).", "Our DFT code, r²SCAN single point with band energies (8 atoms, 300 k-points, bands at 4 k-points): 7 s on 4 vCPUs (AMD EPYC).", "Our DFT code, r²SCAN DFPT Γ-point phonons, permittivity and Born charges with their ground state (8 atoms, 225 k-points, further k-points of its own for the field's response): 20 s on 16 vCPUs (AMD EPYC).", "pydefect, finite-size charge corrections, 11 runs: 2 to 3 s each on 4 vCPUs (AMD EPYC), summing to 30 s.", "Our DFT code, r²SCAN single point, 4 runs (96 atoms, 1 k-point): from 48 s (charged cell) to 1.7 min (spin-polarised) on 4 vCPUs (Intel Xeon), summing to 4.2 min.", "Its runs, timed or not, include those on the perfect crystal, and any on an element, but not those behind its hull of competing phases."]}}